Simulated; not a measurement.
{"formula": "BaPt5Si2", "space_group": "Immm", "property": "relaxed structure and formation energy", "method": {"name": "r²SCAN", "program": "our DFT code", "known_error": "On alloys and other crystals with few anions or none in our tests, it missed measured formation enthalpies by 0.05 eV per atom and volumes by 1.5% on average. Its competing phases and elements may have used one too. Put on one zero, their energies agreed within 0.13 meV per atom in nine of ten, but about one magnetic run in fifty ended in another state."}, "notes": ["A learned potential took the relaxation's first steps, and DFT finished it. No distortion of lower symmetry was looked for, except any that an order of spins or orbitals brings, so the crystal may be unstable against one.", "The values with spin–orbit coupling rest on a further run, with no atom moved. All the others leave it out. In our tests on six compounds, our DFT code and VASP differed by 0.01 eV per atom on average in the coupling's effect on the formation energy.", "The hull is built from a list of measured and predicted phases of these elements, in the same method. Most of those were relaxed by a learned potential and then loosely by DFT, which in a few left the potential's cell as it was.", "In our tests the cohesive energies of 22 transition metals missed by 0.4 eV per atom on average, and a compound carries its elements' errors in proportion.", "The states at the Fermi level are averaged over about 0.1 eV.", "A label such as Pt1 counts that element's sites, in the structure's order.", "The formation energy is relative to bcc Ba, fcc Pt and diamond Si.", "Our list of phases has no other structure of this formula, so none was compared."], "values": {"formation_energy_eV_per_atom": -0.818, "energy_above_hull_meV_per_atom": 47, "cohesive_energy_eV_per_atom": 5.79, "band_gap_eV": 0.0, "states_at_fermi_level_per_eV_per_atom": 0.37, "unenhanced_sommerfeld_coefficient_mJ_per_K2_per_mol_of_atoms": 0.86, "density_g_per_cm3": 13.66, "volume_Å3_per_atom": 17.77, "magnetic_order": "none", "formation_energy_with_spin_orbit_eV_per_atom": -0.785, "band_gap_with_spin_orbit_eV": 0.0, "states_at_fermi_level_with_spin_orbit_per_eV_per_atom": 0.36, "dimensions_of_bonding": 3, "is_polar": false, "nearest_neighbours_Å": {"Pt–Si": 2.39, "Ba–Si": 3.33}, "neighbours": {"Ba": "4 Si at 3.33 Å, 14 Pt (8 at 3.35, 2 at 3.54 and 4 at 3.72 Å) and 2 Ba at 3.97 Å", "Pt1": "2 Si at 2.39 Å (180° apart), 8 Pt at 2.90 Å and 2 Ba at 3.54 Å", "Pt2": "3 Si (1 at 2.41 and 2 at 2.53 Å), 6 Pt at 2.74 to 3.22 Å and 3 Ba (2 at 3.35 and 1 at 3.72 Å)", "Si": "7 Pt (1 at 2.39, 2 at 2.41 and 4 at 2.53 Å) and 2 Ba at 3.33 Å"}, "shortest_distances_of_other_pairs_Å": {"Si–Si": 3.97}, "lowest_mixture_of_other_formulas": [{"formula": "Pt2Si", "space_group": "I4/mmm", "share_of_atoms": 0.562, "formation_energy_eV_per_atom": -0.769, "structure_is_from": "the Materials Project"}, {"formula": "Ba2Pt4Si", "space_group": "I-4m2", "share_of_atoms": 0.438, "formation_energy_eV_per_atom": -0.989, "structure_is_from": "our own calculations"}], "energy_above_that_mixture_meV_per_atom": 47}, "structure": {"cell": {"a": 3.968, "b": 7.071, "c": 10.131}, "sites": [["Ba", "2a", 0, 0, 0], ["Pt", "2d", 0.5, 0, 0.5], ["Pt", "8l", 0, 0.194, 0.341], ["Si", "4j", 0.5, 0, 0.2641]], "relaxed_in": "r²SCAN", "before_relaxation": {"source": "a calculated one from the Open Quantum Materials Database", "space_group": "Immm", "cell": {"a": 4.006, "b": 7.129, "c": 10.172}, "sites": [["Ba", "2a", 0, 0, 0], ["Pt", "2d", 0.5, 0, 0.5], ["Pt", "8l", 0, 0.1943, 0.342], ["Si", "4j", 0.5, 0, 0.2631]]}}, "notes_on_the_results": {"notes": ["The relaxed crystal is itself among the listed phases, one from OQMD.", "No lower state came from starting with parallel spins."]}, "run_times": {"relaxation_and_ground_state": ["The learned potential PET-MAD, first guess at the structure, which DFT may not use (8 atoms): 9 s on 4 vCPUs (AMD EPYC).", "Our DFT code, r²SCAN single point, 5 runs (8 atoms): from 9 s (288 k-points, light settings) to 21 s (640 k-points) on 4 vCPUs, summing to 77 s.", "Our DFT code, r²SCAN relaxation (8 atoms, 288 k-points, 5 steps): 10 s on 16 vCPUs (Intel Xeon).", "Our DFT code, r²SCAN single point with band energies (8 atoms, 320 k-points, bands at 268 k-points): 9 s on 16 vCPUs (AMD EPYC).", "Our DFT code, r²SCAN single point with density of states (8 atoms, 135 k-points, 1,080-point k-mesh for the density of states): 63 s on 4 vCPUs (AMD EPYC 7R43).", "Our DFT code, r²SCAN+SOC single point with density of states (8 atoms, 135 k-points, 1,080-point k-mesh for the density of states): 14 s on 16 vCPUs (AMD EPYC).", "Together these used 19 vCPU-minutes."]}}